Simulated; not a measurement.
{"formula": "Ba2SrNbO6", "space_group": "C2/m", "property": "magnetic ground state among collinear orders", "method": {"name": "r²SCAN", "program": "dft", "known_error": "On oxides and halides that come out as metals without a U in our tests, it told rightly whether a magnet has a net moment or is an antiferromagnet in 25 of 44, and gave moments to 32 of 38 that have no magnetic order. Its competing phases and elements may have used any of our builds. Put on one zero, their energies agreed within 0.13 meV per atom in nine of ten, but about one magnetic run in fifty ended in another state."}, "notes": ["The moments are spins alone, and a site's is that within a sphere whose radius is about 0.4 of its atom's shortest bond.", "A label such as O1 counts that element's sites, in the structure's order.", "r²SCAN can give a metal moments that are too large, or that the real one lacks, and can choose the wrong order."], "caution": "Some of these results are doubtful; see the notes after them.", "structure": {"cell": {"a": 10.529, "b": 6.097, "c": 6.206, "beta": 124.59}, "sites": [["Ba", "4i", 0.2456, 0, 0.7343], ["Sr", "2a", 0, 0, 0], ["Nb", "2d", 0, 0.5, 0.5], ["O", "4i", 0.2792, 0, 0.1958], ["O", "8j", 0.0485, 0.2708, 0.3282]], "relaxed_in": "r²SCAN", "starting_structure": "a calculated one from the Alexandria database"}, "values": {"magnetic_order": "ferromagnetic", "kind_of_order_is_decided_in_this_method": false, "net_moment_μB_per_formula_unit": 1.0, "magnetisation_T": 0.071, "site_moments_μB": {"Nb": -0.03, "O1": 0.21, "O2": 0.14}, "spin_polarisation_at_fermi_level_percent": -100, "whole_band_gap_of_the_insulating_spin_eV": 4.34, "list_of_orders": [{"order": "parallel spins", "energy_meV_per_magnetic_atom": 0}, {"order": "spins opposed in none of the O1–O1 pairs at 3.73 Å and all at 4.92 Å", "energy_meV_per_magnetic_atom": 3.7}, {"order": "spins opposed in half of the O1–O1 pairs at 3.73 Å and none at 4.92 Å", "energy_meV_per_magnetic_atom": 4.3}, {"order": "spins opposed in all of the O1–O1 pairs at 3.73 Å and all at 4.92 Å", "energy_meV_per_magnetic_atom": 4.8}]}, "ground_state": {"method": "r²SCAN", "program": "dft", "energy_above_hull_meV_per_atom": 93}, "notes_on_the_results": {"notes": ["By their coarse meshes of k-points, the list's energies can be several meV off.", "The polarisation is averaged over about 0.1 eV, and is negative since it favours the minority spin.", "The magnetic order is undecided, since the lowest states are too close to rank with confidence. One of them has opposed spins and no net moment, and the values are for another.", "This is the lowest state found from 13 collinear starts. The list's distances and energies, per O, are from rougher runs with fewer k-points, on the structure relaxed from parallel spins. With the two compared states relaxed and with the full k-points, the best other state lies 3.7 meV per O higher. The list leaves out further states, from +5.1 up.", "It is a half-metal, with its gap in the majority spin. The crystal's carriers and moments are those of holes in its anions' p bands. A functional without exact exchange spreads such holes too far, and so can a hybrid on the same symmetric structure. A real crystal would probably trap them, on single anions or in bonds between two, and not be a magnetic metal."]}}